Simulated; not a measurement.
{"formula": "TaC", "space_group": "Fm-3m", "property": "dilute substitutional solute", "of": {"solute": "Ir"}, "method": {"name": "r²SCAN supercell, relaxed in a fixed cell and corrected for its strain", "program": "dft", "known_error": "In pure non-magnetic metals, plain r²SCAN missed 22 measured heats of solution by 0.13 eV on average and up to 0.5, 32 changes of volume by 0.6 Å³ and up to 3.8, with transition metals' the worst, and 18 bindings with a vacancy by 0.07 eV and up to 0.2, and all three heats at saturation were 0.3 to 0.7 eV too high; no compound was checked."}, "notes": ["One atom of Ir took the place of one of Ta or C in a supercell of 54 atoms that repeats every 9.5 Å, and the atoms were relaxed in the fixed cell. Each of two unlike sites was calculated.", "No site between the atoms was calculated. Each relaxation kept its starting symmetry, so a lower form with less would have been missed. Zero-point motion and the entropy of vibrations are left out.", "The values leave out spin–orbit coupling."], "values": {"replaces": "Ta", "heat_of_solution_from_its_element_eV": 3.21, "chemical_potential_of_the_replaced_atom_for_that_heat_from_its_element_eV": -1.38, "heat_of_solution_at_saturation_eV": 3.75, "change_of_volume_Å3_per_solute_atom": -0.9, "strongest_binding_with_a_neighbouring_vacancy_that_is_not_rare_at_that_chemical_potential_eV": 1.3, "that_vacancy_is_of": "C"}, "structure": {"cell": {"a": 4.462}, "sites": [["Ta", "4a", 0, 0, 0], ["C", "4b", 0.5, 0.5, 0.5]], "relaxed_in": "r²SCAN", "starting_structure": "a measured one from the Crystallography Open Database"}, "ground_state": {"method": "r²SCAN", "program": "dft", "energy_above_hull_meV_per_atom": 0, "magnetic_order": "none"}, "notes_on_the_results": {"notes": ["Its heat of solution on Ta is 3.21 eV, counted from fcc Ir (space group Fm-3m). That is for the growth of the host that favours the solute most, with a chemical potential, counted from the element at 0 K, of −1.38 eV for Ta, in equilibrium with elemental C. It would be 4.25 eV on C, in the growth that favours each. So those differences aren't site preferences. In a growth in which the host is poorest in Ta, the Ir prefers the site of Ta to that of C by 1.40 eV. In a growth in which the host is poorest in C, the Ir prefers the site of Ta to that of C by 0.68 eV. At saturation the heat on Ta is 3.75 eV, with chemical potentials, counted from the elements at 0 K, of −0.54 eV for Ir and −1.38 eV for Ta, in equilibrium with elemental C and solid TaIr₃ from the Materials Project. The higher that is, the less dissolves.", "Relaxing moves the nearest atoms: 6 C by 0.01 Å inwards on average. By the cell's stress and the host's bulk modulus, each atom of Ir would shrink the crystal by 0.9 Å³, or 8% of a mean atom's volume. The Ir has next to no moment.", "Its binding energy with a vacancy of C at 2.23 Å is 1.30 eV, so they attract. There the Ir, which is on Ta, moves 0.26 Å towards the empty site. With other neighbours it is 0.13 eV for Ta at 3.16 Å. Each is counted from the solute and the vacancy in cells of their own, with every cell corrected for its strain. A lone vacancy takes 0.65 eV on C and 1.86 eV on Ta, in the growth for which the heat of solution is given. A kind that takes over 0.3 eV more than the cheapest is rare, and its binding doesn't count."]}, "run_times": {"this_property": ["Choice of a supercell: 5 s on 16 vCPUs (Intel Xeon).", "r²SCAN single point, 3 runs (2 atoms, 18×18×18 k-mesh): 5 to 10 s each on 4 vCPUs (Intel Xeon), summing to 22 s.", "r²SCAN single point, 17 runs: from 11 s (54 atoms, 3×3×3 k-mesh, spin-polarised) to 98 s (54 atoms, 6×6×6 k-mesh) on 16 vCPUs, summing to 9.8 min.", "r²SCAN relaxation in a fixed cell, 12 runs (3×3×3 k-mesh): from 7 s (54 atoms, 5 steps) to 36 s (53 atoms, 8 steps) on 16 vCPUs, summing to 3.6 min.", "Together these used 3.6 vCPU-hours.", "Its runs, timed or not, include those on the perfect crystal, but not any shared ones behind its elements' energies and its competing phases."]}}